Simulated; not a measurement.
{"formula": "Ba6MgAl", "space_group": "I4/mmm", "property": "plasma frequency and Fermi velocity", "method": {"name": "r²SCAN", "program": "The DFT code and BoltzTraP2 26.3.1", "known_error": "In our tests on 28 metals, its plasma frequencies missed the measured ones by 13% in the median and were mostly too high, most of all in the magnets Fe and FeSn, at 1.7 and 2.6 times the measured."}, "notes": ["BoltzTraP2 interpolated the bands from 468 irreducible k-points. The sums over the Fermi surface are at 300 K, without spin–orbit coupling. The plasma frequency is Drude's, unscreened. All electrons are taken to have one mean free path λ, which isn't calculated. Correlations that make electrons heavier are left out.", "These are the figures of the magnetic order that is given, and can change much with that order."], "caution": "The crystal's structure or ground state is in some doubt; see the notes after the results.", "values": {"plasma_frequency_eV": 1.22, "rms_fermi_velocity_1e5_m_per_s": 2.28, "resistivity_times_mean_free_path_1e-16_ohm_m2": 82.1, "lowest_plasma_frequency_eV": 0.59, "highest_plasma_frequency_eV": 1.43, "resistivity_times_mean_free_path_along_best_axis_1e-16_ohm_m2": 61.2, "resistivity_times_mean_free_path_along_worst_axis_1e-16_ohm_m2": 261}, "structure": {"cell": {"a": 6.01, "c": 23.424}, "sites": [["Ba", "4e", 0, 0, 0.2497], ["Ba", "8g", 0, 0.5, 0.0896], ["Mg", "2a", 0, 0, 0], ["Al", "2b", 0, 0, 0.5]], "relaxed_in": "r²SCAN", "starting_structure": "a calculated one from the Alexandria database"}, "ground_state": {"method": "r²SCAN", "program": "dft", "energy_above_hull_meV_per_atom": 24, "magnetic_order": "antiferromagnetic"}, "notes_on_the_results": {"notes": ["The plasma frequency is 1.43 eV in the ab plane and 0.59 along c, with a root mean square of 1.22. On their own k-mesh, these sums have 0.58 states per eV and atom at the Fermi level.", "The resistivity times λ is 61.2 × 10⁻¹⁶ Ω m² in the ab plane and 261 along c, with a harmonic mean of 82.1.", "The remaining notes are on the crystal's structure and ground state.", "DFT often gives a metal weak moments that the real one lacks, so this one's may not be real."]}, "run_times": {"this_property": ["r²SCAN single point with band energies, 9 runs (16 atoms, 128 k-points, spin-polarised): from 33 s (bands at 20 k-points) to 2.4 min (bands at 320 k-points) on 16 vCPUs (AMD EPYC), summing to 14 min.", "BoltzTraP2, band interpolation and Boltzmann transport, 5 runs (16 atoms, 22 bands): from 3 s (20 irreducible k-points) to 6 s (468 irreducible k-points) on 4 vCPUs (AMD EPYC), summing to 21 s.", "Together these used 3.8 vCPU-hours."]}}